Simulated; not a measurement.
{"step": "Cu(hfac)(vtms)* → Cu(vtms)* + hfac*", "abbreviations": {"vtms": "vinyltrimethylsilane, SiC5H12", "hfac": "hexafluoroacetylacetonate, C5HO2F6"}, "face": "θ-CuAl₂(001)", "about": "Part of a network of reactions for the thermal atomic layer deposition of CuAl2 on itself. The slab was cut from the crystal at rev-vdW-DF2's lattice (a = 6.044, c = 4.870 Å), and is 7.1 Å thick, with its lowest 55% of atoms held and Al outermost. In rev-vdW-DF2 it had the lowest surface energy of 29 endings of 9 low-index faces that aren't polar, each in its smallest cell, at chemical potentials midway between those of the film's equilibria with its two neighbouring solids. In rev-vdW-DF2's tests of this slab with Cl, CO and an adatom, a finer k-mesh than the energies' moved an energy of adsorption by up to 0.07 eV (5.8%), a wider cell (where the site was the same) by 0.02 eV (1.8%), and more held layers by 0.10 eV (8.0%), where the percentages are of those energies' mean size. The film is taken to be this form of the crystal, though it may grow in another, or be amorphous.", "method": "Plane-wave PAW DFT in our DFT code. rev-vdW-DF2 made the structures and vibrations, from starts that learned potentials proposed, and r²SCAN+rVV10, optB88-vdW and RPBE are single points on those structures. optB88-vdW is close kin to rev-vdW-DF2, so their agreement shows little, and RPBE has no dispersion, so it binds large fragments too weakly. A star marks what is adsorbed. Each fragment is alone in its cell on a clean face, where a film that grows is crowded and rough. Energies are electronic, with no zero-point energy unless they say so. The slab is Al80Cu30, with its lowest 60 atoms held, in a cell of 1.83 nm² by 27.5 Å, with a dipole correction. Its k-mesh is 2×2 shifted for structures and 3×3 for energies, which are extrapolated from a Gaussian smearing of 0.2 eV. Each energy had a search for lower electronic states. rev-vdW-DF2's also tested for a magnet, and the other methods have spin only where it found one. Wavenumbers are with the slab held still, so by the reduced mass the stretch of a bond to one of its atoms is too low, by up to about half where that atom is much the lighter. Reactants and products are each at their lowest found, and apart, from runs that aren't among those timed here. For a metal complex that any cycle doses, a whole silane, H2, O2, O3 and N2O, that is only among the forms in which it lands from the gas. Free molecules and solids were relaxed in rev-vdW-DF2 too, in cells and meshes of their own, and each method has one cutoff for them and the slab. Atoms count as bonded within 1.22 times the sum of their covalent radii plus 0.1 Å, and hollows of different stacking aren't told apart.", "search": "The learned potential PET-MAD began 32 scans, and refined the lowest, which it also tried at 24 other places. Another learned potential climbed from 32 copies of the lowest tops. DFT tried 3 of the lowest paths, and a lower one may exist. Moves between sites and conformers are taken to be faster than the step. One calculator jumped between all these structures, which is the likely cause of any warning on its trajectory's energy.", "known_errors": ["Against 15 barriers of small molecules on Ru, Rh, Ir and NiAl, derived from measurements (three are those of functionals that match molecular beams, one of them RPBE), the mean absolute error was 0.41 eV (46% of the mean size) in rev-vdW-DF2, 0.50 (55%) in r²SCAN+rVV10, 0.35 (39%) in optB88-vdW and 0.16 (18%) in RPBE. On average rev-vdW-DF2 put the 7 from the gas 0.56 eV (77%) too low, the 5 splittings on the surface 0.29 eV (31%) too low and the 3 recombinations 0.28 eV (22%) too high. In rev-vdW-DF2, 29 differences between them of over 0.2 eV (0.87 on average) were 58% off, and 86% had the right sign. So rev-vdW-DF2 missed our pass mark (0.2 eV and 25%, with differences under 50% off and 85% right in sign). RPBE met it. Trends between faces are barely tested. No measured case had a halogen, a precursor or a large ligand, or was on Mo or a silicide.", "In all 26 whole reactions that were checked against tabulated enthalpies (of metal halides, carbonyls and RuO₄), all four methods put the way from the gaseous precursor to the film too far uphill, by a mean 1.6 to 1.9 eV a molecule (47% to 57% of the mean size). Their spread doesn't show this error, and how it's shared among the steps is unknown.", "A random 162 steps were searched again on PET-MAD alone, about three times as hard and from another seed. In rev-vdW-DF2 its top was over 0.1 eV lower (about 14% of a typical barrier) in 24, and that much higher in 11. Only 10 of the lower ones were converged saddles that lead to the products, and those were at most 0.5 eV lower.", "As a test of the program alone, VASP made r²SCAN+rVV10 single points on the same structures for 1099 steps of smaller fragments without spin. Its barriers differed from our DFT code's by a mean 0.004 eV (0.6% of their mean size), and by at most 0.03."], "outcome": "The top is a saddle that was converged on DFT's forces, with a negative curvature along its mode. DFT relaxations from its two sides gave the structures before and after it. Those could stop at 0.05 eV/Å, so either may be a shelf and no true minimum.", "top_above_the_reactants_eV": {"rev-vdW-DF2": 0.12, "r²SCAN+rVV10": 0.23, "optB88-vdW": 0.09, "RPBE": 0.09, "range": "0.14 eV, 106% of their mean size (0.14 eV without RPBE)"}, "top_above_the_free_molecule_eV": {"rev-vdW-DF2": -3.23, "r²SCAN+rVV10": -3.32, "optB88-vdW": -3.6, "RPBE": -1.15, "range": "2.45 eV, 87% of their mean size (0.37 eV without RPBE)", "signs": "agree"}, "reaction_energy_eV": {"rev-vdW-DF2": -1.07, "r²SCAN+rVV10": -1.0, "optB88-vdW": -1.06, "RPBE": -1.0, "range": "0.07 eV, 7% of their mean size (0.07 eV without RPBE)", "signs": "agree"}, "rates": {"about": "By transition-state theory, at kT/h over the highest in free energy of the top and the two sides, with no tunnelling, diffusion or count of equivalent paths. Where two fragments meet, a constant is per site, and is to be multiplied by both coverages. The adsorbate's atoms vibrate harmonically on a rigid slab, with imaginary modes and those under 50 cm⁻¹ raised to that, which understates the entropy of what is loosely bound.", "°C": [200, 300, 400], "forward": {"rev-vdW-DF2_zero_point_change_to_the_top_eV": -0.02, "rev-vdW-DF2_prefactor_over_the_top_at_300_°C_per_s": "4.7e+12", "log10_rate_constant_per_s": {"rev-vdW-DF2": [11.5, 11.7, 11.9], "r²SCAN+rVV10": [10.3, 10.7, 11.1], "optB88-vdW": [11.9, 12.1, 12.2], "RPBE": [11.9, 12.0, 12.1], "range": [1.6, 1.4, 1.1], "range_without_RPBE": [1.6, 1.4, 1.1]}}, "backward": {"rev-vdW-DF2_zero_point_change_to_the_top_eV": 0.04, "rev-vdW-DF2_prefactor_over_the_top_at_300_°C_per_s": "1.6e+13", "log10_rate_constant_per_s": {"rev-vdW-DF2": [0.0, 2.4, 4.0], "r²SCAN+rVV10": [-0.4, 2.0, 3.7], "optB88-vdW": [0.5, 2.8, 4.3], "RPBE": [1.2, 3.3, 4.8], "range": [1.6, 1.3, 1.1], "range_without_RPBE": [0.9, 0.8, 0.6]}}, "from_the_gas": {"about": "Of an ideal gas that is trapped at every collision, and then either leaves or takes this step, on 15 sites a nm².", "collisions_per_site_and_s_at_10_Pa": [4200.0, 3800.0, 3500.0], "log10_chance_per_collision": {"rev-vdW-DF2": [0.0, 0.0, 0.0], "r²SCAN+rVV10": [0.0, 0.0, 0.0], "optB88-vdW": [0.0, 0.0, 0.0], "RPBE": [0.0, 0.0, 0.0], "range": [0.0, 0.0, 0.0], "range_without_RPBE": [0.0, 0.0, 0.0]}}}, "in_rev-vdW-DF2": {"apart": {"Cu(hfac)(vtms)*": "Cu to 3 Al; O to 1 Al (×2); C to 1 Al", "Cu(vtms)*": "Cu to 4 Al and 1 Cu", "hfac*": "O to 2 Al (×2); C to 1 Al (×2); C to 2 Al"}, "along_the_path": {"before": {"eV_against_the_top_on_the_structures_mesh": -0.1, "parting_Cu1–O20_Å": 2.08, "bonded": "Cu to 2 Al; O to 1 Al (×2); C to 1 Al"}, "top": {"eV_against_the_top_on_the_structures_mesh": 0.0, "parting_Cu1–O20_Å": 2.53, "bonded": "Cu to 3 Al; O to 1 Al (×2); C to 1 Al"}, "after": {"eV_against_the_top_on_the_structures_mesh": -0.07, "parting_Cu1–O20_Å": 3.51, "bonded": "Cu to 3 Al; O to 1 Al (×2); C to 1 Al"}}, "at_the_top": {"bonds_to_the_slab_Å": {"Cu1–Al(s)": [2.42, 2.5, 2.86], "O20–Al(s)": [1.83], "C24–Al(s)": [2.18], "O25–Al(s)": [1.8]}, "own_bonds_Å": {"Cu1–C2": 2.14, "Cu1–C5": 2.14, "C2–C5": 1.38, "C5–Si7": 1.89, "Si7–C8": 1.88, "Si7–C12": 1.88, "Si7–C16": 1.88, "O20–C21": 1.35, "C21–C22": 1.36, "C22–C24": 1.48, "C24–O25": 1.42, "C24–C26": 1.52, "C26–F27": 1.36, "C26–F28": 1.37, "C26–F29": 1.36, "C21–C30": 1.52, "C30–F31": 1.35, "C30–F32": 1.37, "C30–F33": 1.36}, "bader_charge_e": -2.74, "bader_charges_e": {"Cu1": -0.34, "C2": -0.12, "C5": -0.73, "Si7": 2.79, "C8": -0.71, "C12": -0.72, "C16": -0.7, "O20": -1.33, "C21": 0.55, "C22": -0.04, "C24": 0.08, "O25": -1.3, "C26": 1.68, "F27": -0.66, "F28": -0.62, "F29": -0.64, "C30": 1.69, "F31": -0.64, "F32": -0.62, "F33": -0.65}, "work_function_eV": {"clean": 4.06, "with_it": 4.22}, "largest_move_of_a_slab_atom_Å": 0.51, "wavenumbers_cm-1": "41i 18 33 38 39 47 53 60 64 68 76 79 101 116 124 143 154 156 161 167 170 177 200 203 206 229 236 262 296 311 315 340 347 362 372 376 449 480 497 511 550 562 596 605 609 646 647 663 679 683 683 720 747 756 779 831 832 842 847 857 944 950 967 1006 1019 1022 1038 1075 1095 1145 1167 1229 1231 1233 1237 1242 1331 1351 1392 1398 1399 1408 1411 1418 1500 1586 2920 2928 2942 2988 2993 3001 3008 3010 3014 3021 3022 3091 3093", "structure_Å": "Cu1 0.00 0.00 2.01; C2 -0.49 -1.04 3.81; H3 -0.14 -2.06 3.67; H4 -1.57 -0.90 3.87; C5 0.39 -0.02 4.11; H6 -0.06 0.95 4.39; Si7 2.24 -0.26 4.41; C8 2.71 -1.98 3.81; H9 3.80 -2.13 3.88; H10 2.43 -2.13 2.75; H11 2.23 -2.77 4.40; C12 3.25 1.05 3.54; H13 4.33 0.88 3.71; H14 3.01 2.06 3.91; H15 3.07 1.05 2.45; C16 2.50 -0.11 6.27; H17 2.18 0.88 6.63; H18 3.57 -0.24 6.52; H19 1.93 -0.88 6.82; O20 0.51 2.47 2.03; C21 -0.26 3.32 2.75; C22 -1.62 3.34 2.82; H23 -2.04 4.11 3.47; C24 -2.59 2.41 2.23; O25 -2.07 1.15 1.85; C26 -3.69 2.16 3.25; F27 -4.64 1.28 2.81; F28 -3.22 1.62 4.42; F29 -4.35 3.31 3.58; C30 0.54 4.20 3.69; F31 -0.16 5.25 4.17; F32 0.98 3.48 4.77; F33 1.67 4.70 3.11; Al(s) -1.52 0.77 0.18; Al(s) 1.24 -0.17 -0.05; Al(s) -0.81 -2.13 0.29; Al(s) 0.90 2.90 0.29; Al(s) -3.42 3.14 0.35"}}, "notes": ["Whatever has over nine atoms other than H is in a wider cell than the rest. Each energy is taken against its own cell's clean slab."], "doubts": ["Some of these results are doubtful; see the notes after them."], "notes_on_the_results": {"doubts": ["hfac* moves an atom of the slab by 0.89 Å, so it doesn't simply lie on the face as that was cut.", "On PET-MAD the molecule broke as it landed in 40 of 112 tries, so it probably also has a faster way to split than this one."]}, "run_times": ["a search for a fragment's poses with the learned potential PET-MAD (143 atoms): 3,573 s on 16 vCPUs (AMD EPYC).", "a search for a step's saddles with the learned potential PET-MAD (143 atoms): 2,735 s on 16 vCPUs (AMD EPYC).", "rev-vdW-DF2 search for a saddle and its ends in our DFT code, with the learned potential PET-MAD choosing the steps, 2 runs (143 atoms): 657 to 2,540 s each on 16 vCPUs (AMD EPYC).", "rev-vdW-DF2 relaxation of a slab in our DFT code (110 atoms): 31 s on 16 vCPUs (AMD EPYC).", "rev-vdW-DF2 single point on a slab in our DFT code, with a search for lower electronic states, 3 runs (110 to 143 atoms): 26 to 468 s each on 16 vCPUs (AMD EPYC).", "r²SCAN+rVV10 single point on a slab in our DFT code, with a search for lower electronic states, 2 runs (110 to 143 atoms): 165 to 385 s each on 16 vCPUs (AMD EPYC, Intel Xeon).", "optB88-vdW single point on a slab in our DFT code, with a search for lower electronic states, 2 runs (110 to 143 atoms): 61 to 127 s each on 16 vCPUs (AMD EPYC).", "RPBE single point on a slab in our DFT code, with a search for lower electronic states, 2 runs (110 to 143 atoms): 47 to 107 s each on 16 vCPUs (AMD EPYC).", "searches for saddles and their ends with a learned potential, and not DFT (143 atoms): 37 s on one shared H100.", "rev-vdW-DF2 force constants of an adsorbate by finite differences in our DFT code, 6 runs (143 atoms): 835 to 1,434 s each on 16 vCPUs (AMD EPYC)."]}